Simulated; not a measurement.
{"formula": "AgScP2Se6", "space_group": "P-31c", "property": "point defect", "of": {"defect": "Sc vacancy"}, "method": {"name": "r²SCAN+rVV10 supercell at one k-point, searched from several starting structures in PBEsol, corrected for its size, and set against HSE06's band edges", "program": "VASP 6.6.1, with our DFT code for the band edges and the permittivity, and pydefect 0.10.1 for the correction", "known_error": "This sort of defect wasn't checked systematically, but donors' levels deeper than 0.1 eV were 0.4 eV from measured ones on average, and anion vacancies' 0.6 eV; formation energies were 0.5 eV off for Schottky and Frenkel pairs, nearly all in halides, and a like calculation of neutral oxygen vacancies was 0.8 eV off."}, "notes": ["Charges from +3 to −3 were calculated, in a supercell of 60 atoms whose images lie 11.2 Å apart. There, at one mean-value k-point, away from Γ, VASP relaxed 21 defect structures with PBEsol, and then, with r²SCAN+rVV10, the best at each charge that the defect held. A relaxation stops, often at its first step in the second functional, once it is predicted to gain under 4 meV more in the first or 8 meV in the second, and that gain is counted. One that runs out of steps may have up to 50 meV left. The size correction (after Kumagai and Oba) uses a static permittivity of 6.2 to 14.7 by axis.", "The remaining notes are on the crystal's structure and ground state.", "r²SCAN+rVV10 puts Cu's and Ag's filled d levels too high, so such a compound's gap is typically 0.6 to 1.1 eV too narrow, and can close."], "caution": "Some of these results are doubtful; see the notes after them.", "values": {"host_band_gap_eV": 2.39, "stable_charges": [0, -1, -2, -3], "further_charges_may_be_stable": true, "transition_levels": [{"charges": "0/-1", "above_valence_band_eV": null, "below_conduction_band_eV": null}, {"charges": "-1/-2", "above_valence_band_eV": null, "below_conduction_band_eV": null}, {"charges": "-2/-3", "above_valence_band_eV": 1.56, "below_conduction_band_eV": 0.83}], "formation_energy_with_fermi_level_at_valence_band_top_eV": {"0": null, "-1": null, "-2": 2.99, "-3": 4.54}, "formation_energy_with_fermi_level_in_mid_gap_eV": 0.6, "growth_for_these_energies": {"favours_the_defect": "most", "chemical_potentials_from_elements_at_0_K_eV": {"Sc": -5.53}, "in_equilibrium_with": ["solid Ag₂PSe₃ from the Materials Project", "solid P₂Se₇ (structure by analogy)", "solid P₂Se₃ (structure by analogy)"]}, "opposite_growth": {"chemical_potentials_from_elements_at_0_K_eV": {"Sc": -4.54}, "in_equilibrium_with": ["solid Ag₃P₁₁ from the Materials Project", "solid Sc₂Se₃ from the Materials Project", "solid AgScSe₂ from the Materials Project"], "adds_to_formation_energy_eV": 0.99}, "unpaired_electrons": {"0": 3, "-1": 2, "-2": 1, "-3": 0}}, "structure": {"cell": {"a": 6.465, "c": 13.42}, "sites": [["Ag", "2c", "1/3", "2/3", 0.25], ["Sc", "2a", 0, 0, 0.25], ["P", "4f", "1/3", "2/3", 0.6668], ["Se", "12i", 0.0212, 0.3308, 0.6194]], "relaxed_in": "r²SCAN+rVV10", "starting_structure": "a calculated one from the Materials Project"}, "ground_state": {"method": "r²SCAN+rVV10", "program": "our DFT code", "energy_above_hull_meV_per_atom": 0, "magnetic_order": "none"}, "notes_on_the_results": {"notes": ["Aligned by the mean electrostatic potential, HSE06's valence-band top lies 0.34 eV below r²SCAN+rVV10's, and its conduction-band bottom 0.32 eV above r²SCAN+rVV10's, whose gap is 1.73 eV with the supercell's settings. Unless it is said below, a deep level stays put while those edges move, so its depth changes by that edge's shift.", "At a charge of 0 and −1 the hole has a wide orbital made of the band's own states, so that hole's energy is counted from the valence-band top, and moves with it from r²SCAN to HSE06. It isn't clear whether one of its orbitals shifts with a band edge from r²SCAN to HSE06, which leaves its donor level, its acceptor level and its level (−1/−2) unsettled.", "At a charge of 0, with three unpaired electrons, its 6 nearest Se (at first 2.72 Å away) move about 0.05 Å outwards. At a charge of −1, with two unpaired electrons, its 6 nearest Se (at first 2.72 Å away) move by under 0.05 Å on average. At a charge of −2, with one unpaired electron and 82% of the atoms' spin on one Ag and six Se, its 6 nearest Se (at first 2.72 Å away) move by under 0.05 Å on average. At a charge of −3, its 6 nearest Se (at first 2.72 Å away) move by under 0.05 Å on average.", "At a charge of −1 the defect can capture an electron from the conduction-band bottom, which frees 1.55 eV. Its luminescence isn't settled, since its level (−1/−2) turns on whether one of its orbitals moves with a band edge, which is in doubt, so these numbers are only for information. The atoms then move, by 2.9 amu^½ Å in mass-weighted distance, and give 0.14 eV to phonons, so the emission peaks at 1.41 eV. Of that relaxation, 0.06 eV is the correction for the cell's size, mostly for the ions' polarisation beyond it. The motion and its forces are only those within the cell. By the forces that set off that motion, the phonons' mean energy is 26 meV, and so the Huang–Rhys factor is 5.4. That makes the band 0.14 eV wide at half its height in the cold, and 0.21 eV at 300 K. The two states' parabolas cross 3.6 eV up, which is the classical barrier to capture without light. Any error in HSE06's gap passes into these energies.", "Two or more of the vacancy's holes can bond the anions around it in many ways, and the search began from few of those. In our tests on cations' vacancies a wider one lowered some states by over 1 eV, and changed the stable charges of 25 of 38, mostly by adding a positive one low in the gap. So at the charges that hold that many holes the energy may be too high, and a stable charge or a level may be missing or wrong. The charge +1 would be stable if its energy weren't taken to move with the valence-band top from r²SCAN to HSE06. In our runs HSE06 gave about two thirds of such defects a positive charge, so any level near that band may be wrong, and +1 may be stable.", "These numbers aren't settled, and are only for information. With the Fermi level at the valence-band top, the formation energy came out at 2.13 eV at a charge of 0 and 2.15 eV at −1. Counted from the valence-band top, the runs put the level (0/−1) at 0.02 eV and the level (−1/−2) at 0.83 eV.", "With the Fermi level at the valence-band top, the formation energy is 2.18 eV at a charge of +1. By these runs that charge is never stable, and in a larger cell the defect may not keep it.", "With the Fermi level less than 0.89 eV below the conduction-band bottom its energy is below zero, so it would form until it had pushed the Fermi level back.", "The size correction reaches 1.7 eV, so the energy at a charge of −3 is less sure. Each charge's spin was chosen at a k-point that splits degenerate levels, and in PBEsol unless another came close there, so a higher one may be the true one."]}, "run_times": {"this_property": ["Our DFT code, r²SCAN single point, 2 runs (20 atoms): 22 s (32 k-points) and 36 s (108 k-points) on 4 vCPUs (AMD EPYC).", "Our DFT code, r²SCAN single point with band energies, 3 runs (20 atoms, 32 k-points): from 12 s (bands at 40 k-points) to 18 s (bands at 45 k-points) on 16 vCPUs (AMD EPYC), summing to 43 s.", "Our DFT code, r²SCAN single point with band energies (20 atoms, 48 k-points, bands at 4 k-points): 37 s on 4 vCPUs (AMD EPYC).", "Our DFT code, HSE06 single point with band energies (20 atoms, 32 k-points, bands at 3 k-points): 3.2 min on 16 vCPUs (AMD EPYC).", "Our DFT code, r²SCAN DFPT Γ-point phonons, permittivity and Born charges with their ground state (20 atoms, 48 k-points, further k-points of its own for the field's response): 2.1 min on 16 vCPUs (AMD EPYC).", "pydefect, finite-size charge corrections, 24 runs: 2 to 3 s each on 4 vCPUs, summing to 56 s.", "Its runs, timed or not, include those on the perfect crystal, and any on an element, but not those behind its hull of competing phases."]}}